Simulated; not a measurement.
{"film": "amorphous Ga–Zn oxide (Ga:Zn = 2:1)", "defect": "one H in an oxygen vacancy", "method": "Plane-wave PAW DFT in VASP 6.6.1, with the potentials In_d, Ga_d_GW, Zn, O and H, at 450 eV, in a periodic amorphous cell of about 72 metal atoms, made self-consistent at the one k-point (¼, ¼, ¼). Each run begins with a rough one in PBEsol, which in a charged cell gives a BRMIX warning, as it starts from neutral atoms. Every run is a single point at a structure that r²SCAN relaxed in our DFT code, in a cell that a learned potential had quenched. A defect's structure is a minimum from a search about one site. It needn't be the lowest there, nor its charge the stable one. The cell has one defect for about 100 O, and a uniform background cancels any charge. Its O are matched to the perfect film's by the least movement, which also names any vacant site, and a distance from the defect is from the nearest of that site and its H. r²SCAN and LAK are meta-GGAs, and HSE06 is a screened hybrid. A quadrupole coupling, as NMR sees it, is C_Q = eQV_zz/h, where V_zz is the largest principal value in size of the electric field gradient at the nucleus, with the atoms at rest and no spin. η is that tensor's asymmetry, from 0 to 1, and near 1 the sign of C_Q means little. Q is 2.85783 for ²H, −25.58 for ¹⁷O, 772 for ¹¹⁵In, 107 for ⁷¹Ga and 122 for ⁶⁷Zn, in mb (Pyykkö, Mol. Phys. 116, 1328, 2018), the last good to 8%. The cores are frozen, so their polarisation is left out. The atoms described are any H, any hydroxyl's O, the nearest metal to any H on metal and, where electrons are trapped, the nearby metal or pair of metals whose spheres gain most s electrons in r²SCAN. Beside an H, those must also match the metals that hold the electrons in our DFT code. If that leaves no O or no metal, the most changed one is added, which is that within 4 Å whose 1s level the defect moves most, up or down. In, Ga and Zn count as bonded to O within 2.65, 2.35 and 2.5 Å, and to H within 2.45, 2.2 and 2.25, and H to O within 1.3.", "film's_making": "The film is modelled by 8 cubic, periodic and stoichiometric cells of 168 atoms, with no surface and no hydrogen of their own. A learned potential cooled each from a melt, at 10 K/ps from 1,900 to 700 K, at no pressure. r²SCAN relaxed the cells to zero pressure, though a cube keeps a shear stress of about 1 GPa, and aged them: it put a vacancy (neutral, and +2) or a proton at each O, or a hydride beside each metal atom, relaxed, undid that and relaxed again, and kept any form that was over 0.04 eV lower with no O–O or metal–metal bond. A wider search can still find lower ones. A sputtered or ALD film isn't made so, and its structure may differ.", "known_errors": "Against PySCF's r²SCAN with all electrons in 11 small molecules, the gradients at In, Ga and Zn were on average 10 to 12% too small with the usual potentials, and 2 to 4% with semicore ones, which free the next s and p shells. With either they were about 4% too small at O, and 3% too large at H. In four cells of amorphous InGaZnO₄, semicore potentials raised In's by 10%, Ga's by 9% and Zn's by 4%. No value here is corrected for that. In five defects' cells with the usual potentials, a cutoff of 600 eV or four k-points moved an element's in r²SCAN by under 1% on average. No larger cell was tried, and no second code has repeated a film.", "lab_check": "Against seven measured couplings of Zn, Ga and O in crystalline oxides and hydroxides, r²SCAN's median miss was 20%, which misses our bar of 15%, LAK's 20% and HSE06's 18%. r²SCAN's were 20 to 26% too small at three Ga, 43% at the one Zn, and up to 17% too large at three O. With semicore potentials, which we tried afterwards, its median miss was 18%. We found none at In or H, or in a film.", "series": "Quadrupole couplings: single H atoms in oxygen vacancies in amorphous Ga–Zn oxide (Ga:Zn = 2:1)", "cell": {"name": "cell 5, site 118", "atoms_with_no_defect": "Ga48 Zn24 O96", "side_Å": 12.79, "film's_density_g/cm³": 5.08}, "charge": "+1", "hydrogen_is": "H on metal", "metals_about_the_vacant_site_in_the_perfect_film": "Ga2Zn2", "atoms_within_4_Å_of_the_defect_or_described_below,_by_their_numbers_in_this_cell,_xyz_in_Å": "the vacant site: -0.11 0.21 -0.20; H 167: 0.00 0.00 0.00; Ga 33: -0.84 -0.08 1.35; Ga 29: -1.98 -0.25 -1.23; O 108: 1.07 1.18 -2.02; O 96: -2.37 0.60 0.44; Zn 54: 0.62 2.49 -0.73; Zn 53: 1.97 -0.38 -1.43; Zn 71: 0.72 -2.41 0.64; O 83: -1.04 -1.90 1.71; O 109: -0.95 -0.62 -2.72; O 118: 1.27 -2.14 -1.24; O 147: 1.75 -1.20 1.81; O 156: 2.18 1.71 1.14; O 99: -0.47 0.90 2.83; O 153: -2.41 -1.94 -0.63; Ga 19: 3.01 0.07 1.31; Ga 1: -0.03 0.80 -3.46; O 106: 0.19 3.37 1.05; O 133: -1.18 3.41 -1.15; O 146: 3.60 -0.16 -0.43; O 144: -3.27 0.86 -2.06; Ga 3: 1.30 2.74 2.46", "nuclei": [{"nucleus": "²H of atom 167", "is": "an H on metal", "neighbours_(and_how_many_O_each_metal_has)": "Ga at 1.60 Å (3 O); nearest O at 2.49 and 2.57 Å", "C_Q_MHz": {"r²SCAN": 0.063, "LAK": 0.066, "HSE06": 0.064}, "η": {"r²SCAN": 0.13, "LAK": 0.13, "HSE06": 0.13}}, {"nucleus": "¹⁷O of atom 96", "is": "the most changed O within 4 Å", "neighbours_(and_how_many_O_each_metal_has)": "Ga at 1.86 Å (4 O), Ga at 1.90 Å (3 O), Ga at 1.92 Å (4 O)", "from_the_defect_Å": 2.38, "in_the_perfect_film": "Ga at 1.80 Å (4 O), Ga at 1.86 Å (4 O), Ga at 2.07 Å (5 O)", "moved_from_there_Å": 0.24, "in_the_perfect_film_in_r²SCAN": {"C_Q_MHz": 5.83, "η": 0.91}, "C_Q_MHz": {"r²SCAN": 6.12, "LAK": 5.78, "HSE06": 6.31}, "η": {"r²SCAN": 0.59, "LAK": 0.6, "HSE06": 0.59}}, {"nucleus": "⁷¹Ga of atom 33", "is": "the nearest metal to an H on metal", "neighbours": "O at 1.80, 1.87 and 1.90 Å; H at 1.60 Å; nearest metal Ga at 2.83 Å", "from_the_defect_Å": 1.6, "in_the_perfect_film": "O at 1.80, 1.85, 1.86 and 1.88 Å; nearest metal Ga at 2.72 Å", "moved_from_there_Å": 0.13, "in_the_perfect_film_in_r²SCAN": {"C_Q_MHz": -16.9, "η": 0.67}, "C_Q_MHz": {"r²SCAN": -21.1, "LAK": -21.1, "HSE06": -21.8}, "η": {"r²SCAN": 0.77, "LAK": 0.78, "HSE06": 0.78}}], "other_atoms_within_4_Å": {"columns": "the atom (and its neighbours), its distance from the defect in Å, C_Q in MHz in the perfect film in r²SCAN, the same here in r²SCAN, LAK and HSE06, and η here in r²SCAN", "rows": ["Ga 29 (4 O, was 5 O) 2.18 9.0 31.0 31.3 31.9 0.43", "O 108 (GaZn2) 2.37 3.61 5.34 5.10 5.43 0.17", "Zn 54 (4 O, was 6 O) 2.45 -22.7 -27.0 -27.4 -28.1 0.97", "Zn 53 (3 O, was 4 O) 2.46 38.4 54.6 55.5 54.8 0.14", "Zn 71 (4 O) 2.59 24.9 25.3 25.8 25.5 0.48", "O 83 (Ga3Zn) 2.76 -2.69 -2.82 -2.67 -2.97 0.44", "O 109 (Ga2Zn) 2.78 6.08 6.41 6.04 6.57 0.56", "O 118 (GaZn2) 2.79 5.07 5.27 4.96 5.43 0.60", "O 147 (Ga2Zn) 2.79 5.10 5.09 4.76 5.25 0.28", "O 156 (Ga2Zn, was Ga2Zn2) 2.99 3.09 3.22 3.08 3.30 0.50", "O 99 (Ga2Zn) 3.00 4.01 4.09 3.82 4.23 0.60", "O 153 (Ga3) 3.16 5.82 5.72 5.35 5.94 0.30", "Ga 19 (4 O) 3.28 13.2 -11.6 -11.5 -12.3 0.97", "Ga 1 (4 O) 3.31 10.9 14.3 14.1 14.6 0.09", "O 106 (Ga3Zn) 3.41 -1.73 -1.58 -1.43 -1.70 0.75", "O 133 (Ga2Zn) 3.50 4.46 4.19 3.96 4.32 0.18", "O 146 (GaZn2) 3.63 5.40 5.34 5.01 5.46 0.38", "O 144 (Ga3) 3.72 5.88 5.53 5.22 5.69 0.21", "Ga 3 (5 O) 3.91 28.4 28.4 28.9 29.2 0.32"]}, "run_times": ["r²SCAN ground state, with core levels and field gradients, in VASP, 2 runs (168 atoms): 679 to 681 s each on 16 vCPUs (AMD EPYC).", "LAK ground state, with core levels and field gradients, in VASP (168 atoms): 630 s on 16 vCPUs (Intel Xeon).", "HSE06 ground state, with core levels and field gradients, in VASP (168 atoms): 2,282 s on 16 vCPUs (AMD EPYC)."]}